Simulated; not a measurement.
{"formula": "LiMoSb2O8", "space_group": "Cmmm", "property": "orbital make-up of the electronic states", "method": {"name": "r²SCAN+U (U = 2.7 eV on Mo), with Löwdin's projections of the states", "program": "our DFT code", "known_error": "In our tests on eleven compounds of Cr to Ni, VASP's U, which acts on other orbitals than our DFT code's, gave the d states 1 to 9 points more of the valence edge, in one made the lowest empty state another band's, and moved the d states' centre up by up to 0.4 eV and the anion's p down by up to 0.6 in the five where those were compared, while another choice of orbitals often changes a share by 10 to 60% of itself."}, "notes": ["Our DFT code projects the states on free atoms' orbitals, made orthogonal by Löwdin's method, and our own script averages over energy, so counts and shares are approximate.", "A shell's centre is the mean energy of the middle 80% of its filled states, over all its element's atoms, and its marks are the means around their 10% and 90% points. Its count includes its share of the bonds, so a formally empty shell has one too.", "What a shell has below the lowest energy that is counted, as in the 2s bands of N, O and F, is left out, so its count can be short.", "Energies are from the valence-band top, and states are counted down to −12 eV, or −17 for Sb 5s. A shell may have gaps between its marks, so its centre is a mean and needn't be a level. Weight in a distant band can pull a mark far out, and the centre too.", "The U lowers the filled states of the shell that it acts on and raises the empty ones, so these figures depend on its size.", "The shares of the highest filled and the lowest empty state are means over any states that are degenerate with them. Those within 0.3 eV can differ, since a flatter band nearby can outweigh that state.", "The rest of the states lies in shells that aren't named, such as most elements' outer s, or in no orbital, as between the atoms. Most metals' empty p shells aren't projected on, so their neighbours' counts and shares take in part of that weight.", "These states are calculated without spin–orbit coupling, which would split Sb 5p.", "The remaining notes are on the crystal's structure and ground state.", "The gap in r²SCAN+U may be too narrow, but a U on Mo or W can also open a gap in a crystal that is really a metal.", "r²SCAN+U can choose the wrong magnetic order, or give one to a crystal that really has none.", "A U can give moments to a compound with one d electron that really has none, as it does the metal SrVO₃, and VO₂, whose ions really pair."], "caution": "The crystal's structure or ground state is in some doubt; see the notes after the results.", "structure": {"cell": {"a": 6.593, "b": 6.71, "c": 6.121}, "sites": [["Li", "2a", 0, 0, 0], ["Mo", "2d", 0, 0, 0.5], ["Sb", "4l", 0, 0.5, 0.2435], ["O", "4i", 0, 0.3077, 0], ["O", "4j", 0, 0.3054, 0.5], ["O", "8o", 0.2036, 0, 0.2745]], "relaxed_in": "r²SCAN+U (U = 2.7 eV on Mo)", "starting_structure": "a calculated one from the Alexandria database"}, "values": {"filled_shells": {"Mo 4d": {"electrons_per_atom": 3.5, "centre_eV": -4.92, "lower_mark_eV": -7.7, "upper_mark_eV": -1.0}, "Sb 5s": {"electrons_per_atom": 0.7, "centre_eV": -9.64, "lower_mark_eV": -10.5, "upper_mark_eV": -7.4}, "Sb 5p": {"electrons_per_atom": 1.0, "centre_eV": -6.21, "lower_mark_eV": -7.4, "upper_mark_eV": -3.9}, "O 2p": {"electrons_per_atom": 5.0, "centre_eV": -3.96, "lower_mark_eV": -7.3, "upper_mark_eV": -2.1}}, "shares_within_0.3_eV_of_the_valence_band_top_percent": {"O 2p": 54, "Mo 4d": 41, "Sb 5p": 2, "Sb 5s": 1, "the rest": 3}, "shares_within_0.3_eV_of_the_conduction_band_bottom_percent": {"Mo 4d": 49, "O 2p": 21, "Sb 5s": 17, "Sb 5p": 2, "the rest": 11}, "shares_of_the_highest_filled_state_percent": {"O 2p": 55, "Mo 4d": 42, "Sb 5p": 1, "the rest": 2}, "shares_of_the_lowest_empty_state_percent": {"Mo 4d": 52, "Sb 5s": 22, "O 2p": 12, "Sb 5p": 1, "the rest": 13}}, "ground_state": {"method": "r²SCAN+U", "program": "our DFT code", "energy_above_hull_meV_per_atom": 68, "magnetic_order": "antiferromagnetic"}, "notes_on_the_results": {"notes": ["The remaining notes are on the crystal's structure and ground state.", "The electrons with a U may settle in several states, and this is the lowest that a search found in this cell."]}, "run_times": {"this_property": ["Our DFT code, r²SCAN+U single point with density of states (24 atoms, 5×5×5 k-mesh, 10×10×10 k-mesh for the density of states, spin-polarised): 32 s on 16 vCPUs (AMD EPYC)."]}}